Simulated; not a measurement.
{"formula": "CdCl2", "space_group": "R-3m", "property": "Seebeck coefficient against doping and temperature", "of": {"carriers": "holes"}, "method": {"name": "Boltzmann equation at a constant relaxation time, on HSE06's bands with spin–orbit coupling, as our own script fitted them to its levels and r²SCAN's", "program": "The DFT code and BoltzTraP2 26.3.1", "known_error": "In our only tests with gaps over 1 eV in r²SCAN, on three oxides and TiCoSb, whose gaps reach 2.2 eV, it fell short of all 14 measured coefficients, typically by a third."}, "notes": ["BoltzTraP2 interpolated the bands from 267 k-points that symmetry leaves distinct, and misses further points near the edges by about 2 meV.", "Each mass is that of one parabolic band with as many holes and the same conductivity or Seebeck coefficient.", "The values without an axis are for grains of all orientations side by side.", "While one sign of carrier conducts, the coefficient depends on how the relaxation time changes with energy, and not on its length. The second set of values has scattering in proportion to the density of states, which in doped crystals missed measurements by more, nearly always falling short, and sometimes had the wrong sign.", "Doping only moves the Fermi level in the static crystal's bands, which is crude at 10²¹ per cm³. Phonon drag and polarons are left out, and whether the crystal can be so doped or so heated isn't calculated.", "The remaining notes are on the crystal's structure and ground state.", "The gap of a halide in r²SCAN+rVV10 is typically 25 to 35% too narrow, by our tests."], "caution": "Some of these results are doubtful; see the notes after them.", "values": {"net_doping_per_cm3": [1e+18, 1e+19, 1e+20, 1e+21], "seebeck_coefficient_microvolt_per_K": {"300 K": [790, 591, 393, 198], "600 K": [860, 662, 463, 266], "900 K": [895, 696, 498, 300]}, "seebeck_coefficient_with_scattering_by_density_of_states_microvolt_per_K": {"300 K": [752, 554, 356, 166], "600 K": [829, 631, 432, 237], "900 K": [877, 679, 480, 284]}, "seebeck_coefficient_by_axis_microvolt_per_K": {"a": {"300 K": [795, 597, 399, 205], "600 K": [870, 672, 473, 277], "900 K": [905, 706, 508, 310]}, "c": {"300 K": [785, 586, 388, 193], "600 K": [850, 652, 454, 256], "900 K": [884, 686, 488, 289]}}, "conductivity_over_relaxation_time_1e18_per_ohm_m_s": {"300 K": [0.016, 0.16, 1.6, 16], "600 K": [0.014, 0.14, 1.4, 13], "900 K": [0.012, 0.12, 1.2, 11]}, "conductivity_over_relaxation_time_by_axis_1e18_per_ohm_m_s": {"a": {"300 K": [0.011, 0.11, 1.1, 11], "600 K": [0.01, 0.1, 1.0, 9.9], "900 K": [0.009, 0.09, 0.9, 8.9]}, "c": {"300 K": [0.026, 0.26, 2.6, 25], "600 K": [0.021, 0.21, 2.1, 20], "900 K": [0.017, 0.17, 1.7, 16]}}, "fermi_level_below_the_valence_band_top_eV": {"300 K": [-0.18, -0.12, -0.06, 0.01], "600 K": [-0.41, -0.29, -0.17, -0.04], "900 K": [-0.66, -0.48, -0.3, -0.11]}, "conductivity_mass_in_electron_masses": {"300 K": [1.7, 1.7, 1.7, 1.8], "600 K": [2.1, 2.1, 2.1, 2.1], "900 K": [2.4, 2.4, 2.4, 2.5]}, "seebeck_mass_in_electron_masses": {"300 K": [9.9, 9.9, 9.9, 9.5], "600 K": [8.5, 8.5, 8.5, 8.4], "900 K": [7.5, 7.5, 7.5, 7.3]}, "highest_power_factor_over_relaxation_time_1e10_W_per_m_K2_s": {"300 K": 62, "600 K": 94, "900 K": 100}, "doping_at_that_power_factor_per_cm3": {"300 K": 1e+21, "600 K": 1e+21, "900 K": 1e+21}, "seebeck_coefficient_at_that_power_factor_microvolt_per_K": {"300 K": 198, "600 K": 266, "900 K": 300}, "gap_of_these_bands_eV": 4.9}, "structure": {"cell": {"a": 3.833, "c": 17.45}, "sites": [["Cd", "3a", 0, 0, 0], ["Cl", "6c", 0, 0, 0.2511]], "relaxed_in": "r²SCAN+rVV10", "starting_structure": "a measured one from the Crystallography Open Database"}, "ground_state": {"method": "r²SCAN+rVV10", "program": "dft", "energy_above_hull_meV_per_atom": 0, "magnetic_order": "none"}, "notes_on_the_results": {"notes": ["The bands are r²SCAN's, corrected by a fit to HSE06's own levels at 64 k-points. Near the edges the fit misses a point that is left out of it by about 2 meV, on average.", "The bands have a gap of 4.90 eV, against a gap of 4.15 eV in r²SCAN with spin–orbit coupling.", "Within 0.3 eV of their top, the valence bands have maxima at the zone-boundary point k = (0, 0.5, 1) (one valley), at the zone-boundary point k = (0, 0, 1.5) (one valley, 0.07 eV lower), at the zone-boundary point k = (0, 0.5, 1) (3 valleys, 0.10 eV lower) and at the zone-boundary point k = (0, 0, 1.5) (one valley, 0.12 eV lower). Here k is in the reciprocal axes of the conventional cell. Valleys with a barrier of under 15 meV between them count as one.", "The highest power factor is sought among the dopings of 10¹⁷ to 10²¹ per cm³ that give the coefficient the carriers' own sign, and leave the Fermi level within 0.5 eV of the gap. At 300, 600 and 900 K it is still rising at one of those limits."]}, "run_times": {"this_property": ["r²SCAN single point, 2 runs (3 atoms): 4 s (196 k-points) and 5 s (500 k-points) on 4 vCPUs (AMD EPYC).", "r²SCAN single point with band energies, 2 runs (3 atoms, 196 k-points): 4 s (bands at 9 k-points) and 7 s (bands at 98 k-points) on 4 vCPUs (AMD EPYC).", "r²SCAN+SOC single point with band energies, 3 runs (3 atoms, 196 k-points): from 8 s (bands at 16 k-points) to 11 s (bands at 58 k-points) on 4 vCPUs (AMD EPYC), summing to 29 s.", "r²SCAN+SOC single point with band energies (3 atoms, 196 k-points, bands at 227 k-points): 10 s on 16 vCPUs (AMD EPYC).", "Gaussian-process model of a hybrid's correction to the bands, 3 runs: 1 to 2 s each on 4 vCPUs (Intel Xeon), summing to 4 s.", "HSE06+SOC single point with band energies, 2 runs (3 atoms, 108 k-points, light settings): 21 s (bands at 20 k-points) and 30 s (bands at 28 k-points) on 16 vCPUs (AMD EPYC).", "BoltzTraP2, band interpolation and Boltzmann transport (3 atoms, 6 bands, 267 irreducible k-points): 8 s on 4 vCPUs (Intel Xeon).", "BoltzTraP2, band interpolation and search for valleys (3 atoms, 6 bands, 267 irreducible k-points): 3 s on 4 vCPUs (Intel Xeon).", "Together these used 21 vCPU-minutes."]}}